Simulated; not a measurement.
{"formula": "K3Au3Sb2", "space_group": "R-3m", "property": "point defect", "of": {"defect": "interstitial Sb"}, "method": {"name": "r²SCAN+rVV10 supercell at one k-point, searched from several starting structures in PBEsol, corrected for its size, and set against HSE06's band edges", "program": "VASP 6.6.1, with our DFT code for the band edges and the permittivity, and pydefect 0.10.1 for the correction"}, "notes": ["Charges from +5 to −3 were calculated, in a supercell of 48 atoms whose images lie 11.8 Å apart. There, at one mean-value k-point, away from Γ, VASP relaxed 30 defect structures with PBEsol, and then, with r²SCAN+rVV10, the best at each charge that the defect held. A relaxation stops, often at its first step in the second functional, once it is predicted to gain under 4 meV more in the first or 8 meV in the second, and that gain is counted. One that runs out of steps may have up to 50 meV left. The size correction (after Kumagai and Oba) uses a static permittivity of 14.5 to 17.2 by axis.", "Each charge's spin was chosen at a k-point that splits degenerate levels, and in PBEsol unless another came close there, so a higher one may be the true one. Only its likeliest places were calculated, so a lower one may have been missed. Only the nearest neighbours are listed, so longer bonds may be left out.", "The remaining notes are on the crystal's structure and ground state.", "Without spin–orbit coupling, a narrow gap in r²SCAN+rVV10 of a compound of Sb, Te, Hg or Tl can be too wide as well as too narrow.", "With spin–orbit coupling a gap in r²SCAN+rVV10 is usually too narrow, so it needn't be nearer the real one than the gap without."], "caution": "Some of these results are doubtful; see the notes after them.", "structure": {"cell": {"a": 6.154, "c": 21.542}, "sites": [["K", "3a", 0, 0, 0], ["K", "6c", 0, 0, 0.4204], ["Au", "9d", 0.5, 0, 0.5], ["Sb", "6c", 0, 0, 0.2599]], "relaxed_in": "r²SCAN+rVV10", "starting_structure": "a measured one from the Crystallography Open Database"}, "values": {"stable_charges": null, "transition_levels": null, "formation_energy_with_fermi_level_at_valence_band_top_eV": null, "formation_energy_with_fermi_level_in_mid_gap_eV": null}, "ground_state": {"method": "r²SCAN+rVV10", "program": "our DFT code", "energy_above_hull_meV_per_atom": 0, "magnetic_order": "none"}, "notes_on_the_results": {"notes": ["The band edges are HSE06's, by our DFT code, 1.4 eV apart. Aligned by the mean electrostatic potential, HSE06's valence-band top lies 0.21 eV below r²SCAN+rVV10's, and its conduction-band bottom 0.06 eV above r²SCAN+rVV10's, whose gap is 1.12 eV with the supercell's settings. These values leave out spin–orbit coupling, which narrows the ground state's gap by 0.31 eV. Unless it is said below, a deep level stays put while those edges move, so its depth changes by that edge's shift.", "The defect's levels aren't settled, since at a charge of +5 and −3 the whole cell rearranged. Started from the same rearrangement, the perfect supercell gains nothing that matters in PBEsol, so the rearrangement is the defect's own, and reaches too far for this cell.", "The study goes on without counting those runs of the defect, so none of the numbers below is settled. That leaves no calculated state at a charge of +5 and −3, though one there may be stable. It may lie far lower, so any formation energy below may be far too high, and any charge beyond those that were calculated is a guess. As the Fermi level rises through the gap, the defect's charge goes from +2 to +1, then 0, then −1. (+2/+1) lies 0.38 eV above the valence-band top and 1.01 eV below the conduction-band bottom. (+1/0) lies 0.89 eV above the valence-band top and 0.50 eV below the conduction-band bottom. (0/−1) lies 1.03 eV above the valence-band top and 0.36 eV below the conduction-band bottom.", "At a charge of −1, it has 2 Au at 2.62 to 2.86 Å, 1 Sb at 2.80 Å and 4 K at 3.18 to 3.67 Å, and one Sb atom has moved 1.4 Å away from it. At a charge of 0, with one unpaired electron and 34% of the atoms' spin on one Sb, it has 3 Au at 2.79 to 2.95 Å, 1 Sb at 2.95 Å and 3 K at 3.19 to 3.50 Å, and one K atom has moved 1.0 Å away from it. At a charge of +1, it has 3 Au at 2.73 to 2.80 Å, 2 Sb at 3.10 to 3.25 Å and 3 K at 3.27 to 3.64 Å, and one Au atom has moved 1.0 Å away from it. At a charge of +2, with one unpaired electron, it has 3 Au at 2.72 to 2.74 Å, 1 Sb at 3.18 Å and 4 K at 3.30 to 3.81 Å, and one K atom has moved 0.9 Å away from it.", "Formation energy, not settled: 2.02 eV with the Fermi level in mid-gap (0.94 eV at the valence-band top and 1.85 eV at the conduction-band bottom), under the conditions of growth that favour the defect most, with a chemical potential, counted from the element at 0 K, of −0.08 eV for Sb, in equilibrium with solid KAuSb from our own calculations. Under the conditions that favour it least, it costs 0.73 eV more.", "At a charge of 0 the defect can capture a hole from the valence-band top, which frees 0.89 eV. Its luminescence isn't settled, since its levels aren't, so these numbers are only for information. The atoms then move, by 6.8 amu^½ Å in mass-weighted distance, and give 0.19 eV to phonons, so the emission peaks at 0.70 eV. Of that relaxation, 0.03 eV is the correction for the cell's size, mostly for the ions' polarisation beyond it. The motion and its forces are only those within the cell. By the forces that set off that motion, the phonons' mean energy is 11 meV, and so the Huang–Rhys factor is 17. That makes the band 0.11 eV wide at half its height in the cold, and 0.24 eV at 300 K. The two states' parabolas cross 0.65 eV up, which is the classical barrier to capture without light. Any error in HSE06's gap passes into these energies.", "At a charge of +5, +3, +1 and −3 at least one starting structure didn't settle, or rearranged the whole cell, and is left out. The spin isn't settled, since with two unpaired electrons the charge of +1 lies only about 0.03 eV higher than with none. Not every starting structure settled in the search for a distortion that traps an electron at a charge of +1, so a lower state at a charge of 0 may have been missed.", "These further numbers aren't settled. A state at a charge of −3 isn't counted, since the whole cell rearranged. If it is counted, then by r²SCAN+rVV10's own states, at +3, +2, +1, 0, −1, −2 and −3, the uncounted state at a charge of −3 misses being stable by 2.06 eV. A carrier in a wide orbital is counted from its band edge there, and moves with it from r²SCAN to HSE06. The energy of so spread an electron depends on the cell. At its one k-point, the perfect crystal's lowest empty level lies 0.57 eV above the conduction-band bottom."], "on_the_method": {"known_error": "This sort of defect wasn't checked systematically, but donors' levels deeper than 0.1 eV were 0.4 eV from measured ones on average, and anion vacancies' 0.6 eV; formation energies were 0.5 eV off for Schottky and Frenkel pairs, nearly all in halides, and a like calculation of neutral oxygen vacancies was 0.8 eV off."}}, "run_times": {"this_property": ["Our DFT code, r²SCAN single point, 2 runs (8 atoms): 7 s (50 k-points) and 10 s (196 k-points) on 4 vCPUs (AMD EPYC).", "Our DFT code, r²SCAN single point with band energies, 2 runs (8 atoms, 50 k-points): 9 s (bands at 26 k-points) and 13 s (bands at 48 k-points) on 4 vCPUs (AMD EPYC).", "Our DFT code, HSE06 single point with band energies (8 atoms, 108 k-points, bands at 2 k-points): 86 s on 16 vCPUs (Intel Xeon).", "Our DFT code, r²SCAN single point with band energies (8 atoms, 108 k-points, bands at 4 k-points): 8 s on 4 vCPUs (Intel Xeon).", "Our DFT code, r²SCAN DFPT Γ-point phonons, permittivity and Born charges with their ground state (8 atoms, 108 k-points, 7×7×7 k-mesh for the density and further k-points of its own for the field's response): 2.6 min on 16 vCPUs (Intel Xeon).", "pydefect, finite-size charge corrections, 38 runs: 1 to 3 s each on 4 vCPUs, summing to 89 s.", "Its runs, timed or not, include those on the perfect crystal, and any on an element, but not those behind its hull of competing phases."]}}